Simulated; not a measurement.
{"material": "amorphous SiO₂/largely crystalline HfO₂ with an oxide layer of 75% Al and 25% Sr", "family": "dipole layers between amorphous silica and largely crystalline hafnia", "design": {"dopant": "Al", "codopant": "Sr", "share": 25}, "added_cations_1e14_per_cm2": {"Al": 5.44, "Sr": 1.81}, "method": "Learned potentials made this structure. NEP89 quenched the two films, and PET-MAD relaxed them, and then, with every mass set to 25 u, melted the middle of the stack at 5000 K, held it at 3200 K for 4.5 ps, cooled it to 1400 K in 9 ps and then to 100 K, and relaxed it. r²SCAN at 500 eV (PAW, Γ point, dipole correction) then relaxed it for up to 12 steps, towards 0.12 eV/Å. Atoms tagged 0 stayed where the potentials put them, and those tagged 2 moved as one body. The undoped stacks' and crystalline oxides' values were calculated beforehand in the DFT code, with the same PAW files. A threshold shift is the vacuum step of a blank, which is the same stack with a layer of HfO₂, less this stack's.", "check_against_measurements": "This method missed its check: for six elements, differences between mean shifts were 0.32 V off, where 0.25 was allowed and predicting no change gives 0.44. That supports a large change's direction, and not its size. The other quantities are unchecked. Measured with Al alone, in other stacks: +40 mV for each 10¹⁴/cm² (Suarez-Segovia et al., IEEE Electron Device Letters), and +0.12 V for 0.56 nm of its oxide (Zheng et al., IEEE Transactions on Electron Devices, 2022). Measured with Sr alone, in other stacks: the most negative of five caps of unknown dose (Kirsch et al., Applied Physics Letters, 2008), whose shifts were 0.25 to 0.6 V in size (Sivasubramani et al., VLSI Symposium 2007).", "limits": "There is no silicon channel, gate metal or fixed charge, and the layer was put at the interface by hand. The potentials have no explicit long-range electrostatics. PET-MAD's energies favour large dipoles more than r²SCAN's do, so it probably exaggerates differences between layers. The slab's free faces can set its gap. The melt's height is fixed by an assumed volume for each oxide, which the added thickness mostly repeats.", "note": "This is one small glass. Its step scatters from glass to glass by 0.6 to 1.2 V, depending on the layer, so only the mean of many is a prediction. A state's shares are as the DFT code divides it among the atoms, and another division would give other shares.", "zero_of_the_shifts": "The blank only adds HfO₂ to HfO₂, which should shift nothing, yet its vacuum step lies 0.26 ± 0.05 V from that of the stack with no layer, for an unknown cause. So the zero of these shifts is unsure by about that much, and those from the blank were mostly more negative than the measured ones. This layer's mean shift is negative from the blank and positive from the stack with no layer, so the calculation doesn't show which way it moves a threshold.", "threshold_shift_of_all_cells_V": {"mean": -0.218, "standard_error": 0.081, "cells": 128, "mean_from_the_stack_with_no_layer": 0.046}, "r2SCAN": {"vacuum_step_hafnia_less_silica_eV": -1.113, "slab_gap_eV": 4.351, "highest_filled_state_shares": {"O": 0.95, "Si": 0.0, "Hf": 0.05, "Al": 0.0, "Sr": 0.0}, "lowest_empty_state_shares": {"O": 0.39, "Si": 0.0, "Hf": 0.6, "Al": 0.0, "Sr": 0.0}, "threshold_shift_V": -0.792, "largest_force_left_eV_per_angstrom": 0.342, "dopants": {"Al": {"effective_coordination_number": 4.19, "oxygen_bond_angstrom": 1.79, "share_of_its_oxygens_on_Si": 0.45, "share_of_its_oxygens_on_Hf": 0.55}, "Sr": {"effective_coordination_number": 4.54, "oxygen_bond_angstrom": 2.516, "share_of_its_oxygens_on_Si": 0.73, "share_of_its_oxygens_on_Hf": 0.27}}, "Si_O_Si_bridges": 43, "oxygens_on_one_Si": 11, "O_O_bonds": 0}, "structure_from_the_learned_potentials": {"cell_angstrom": [10.5, 10.5, 29.0], "elements": "O O O O O Si O Si O O O O Si O Si O Si O Si O O O O Si O Si Si Si O Si O O O Si O Si Si O Si Si O O Si O O Si O Si O O O O O O O Si Si O O O O Si O O O O O O Si O O Si O Hf O O O O Hf Hf O O Hf O O Hf O O Hf O Hf O O O O O Hf O Hf O O O O O O O Hf O O O Hf Hf Hf O O Hf O Hf Hf O O O Hf Hf Hf O O O O O O Hf Hf Hf O O Hf O O O O O O Hf Al O O O Al Sr O O O Al O Al Sr O O O Al Al O", "tags": "0001011101010110011000000001011011100000001011011100110001011111101111011222212112112211212122221211222212212112211212122211112221121112111112121111111111111111111", "positions_angstrom": [[1.98, 3.914, 8.087], [7.871, 2.614, 8.205], [5.545, 5.747, 6.709], [4.708, 7.682, 10.13], [4.013, 0.08, 6.129], [0.636, 2.179, 14.657], [3.711, 5.174, 10.455], [0.884, 6.307, 11.244], [9.98, 6.447, 5.328], [8.744, 0.924, 10.001], [4.756, 4.007, 8.477], [6.732, 1.001, 11.565], [0.583, 4.335, 8.817], [6.865, 9.375, 10.106], [3.811, 10.245, 12.342], [0.914, 9.46, 9.067], [7.845, 2.907, 6.59], [1.204, 5.799, 12.791], [2.105, 10.466, 9.729], [8.814, 4.104, 6.069], [8.344, 1.584, 5.755], [6.611, 7.559, 8.386], [1.002, 4.284, 5.674], [5.262, 9.753, 6.745], [1.362, 9.98, 6.553], [8.335, 0.04, 6.277], [10.143, 5.045, 6.168], [1.031, 0.202, 12.427], [5.351, 8.254, 6.122], [4.959, 7.573, 13.621], [0.486, 9.209, 12.525], [2.798, 0.661, 8.381], [10.032, 7.14, 11.135], [7.743, 10.473, 10.849], [2.454, 10.42, 13.211], [9.176, 7.733, 5.966], [5.084, 4.227, 6.908], [10.095, 8.07, 7.263], [2.203, 3.553, 6.499], [0.196, 9.522, 7.618], [6.27, 3.27, 6.34], [4.989, 9.603, 8.332], [5.567, 2.063, 11.861], [9.394, 0.018, 7.532], [8.473, 9.744, 12.061], [4.927, 4.22, 10.033], [2.123, 1.965, 6.194], [3.773, 6.697, 10.993], [9.241, 7.652, 13.838], [6.303, 4.881, 10.607], [6.756, 10.362, 6.616], [8.835, 9.25, 5.348], [4.772, 9.09, 12.929], [4.506, 1.188, 12.675], [10.26, 2.956, 8.99], [2.582, 0.539, 6.782], [6.294, 7.138, 6.839], [3.383, 10.037, 10.745], [7.734, 7.048, 6.158], [4.436, 6.565, 12.448], [8.375, 3.392, 10.82], [7.344, 4.303, 11.74], [8.003, 5.287, 12.778], [2.234, 7.203, 10.924], [1.238, 0.759, 10.898], [10.331, 5.324, 7.77], [4.796, 2.714, 10.622], [0.813, 5.028, 10.245], [8.807, 2.484, 9.525], [6.421, 3.212, 12.631], [3.7, 4.014, 6.091], [5.752, 8.56, 9.3], [8.717, 7.547, 20.035], [1.756, 7.382, 22.145], [5.254, 0.699, 23.672], [0.006, 1.013, 21.846], [5.253, 3.506, 23.61], [1.908, 6.484, 16.319], [8.757, 2.132, 22.14], [7.067, 8.913, 19.573], [1.879, 1.832, 15.798], [1.754, 0.7, 23.668], [3.453, 3.926, 19.564], [3.398, 0.292, 18.46], [5.258, 8.759, 23.619], [5.257, 7.383, 22.149], [5.552, 10.187, 19.315], [10.285, 7.656, 18.024], [3.507, 10.048, 23.244], [1.819, 7.876, 19.832], [0.008, 10.05, 23.242], [7.591, 3.175, 15.314], [3.506, 1.014, 21.852], [8.756, 5.947, 23.67], [5.251, 5.946, 23.672], [7.01, 8.791, 21.667], [1.736, 1.525, 18.013], [0.006, 6.266, 21.85], [9.286, 3.815, 16.272], [1.563, 4.939, 19.771], [1.754, 5.946, 23.666], [3.506, 6.266, 21.85], [1.752, 3.506, 23.605], [7.005, 6.267, 21.857], [3.589, 2.699, 17.995], [3.499, 3.536, 21.655], [0.003, 4.795, 23.235], [5.173, 5.436, 16.419], [0.006, 8.786, 21.664], [10.359, 5.127, 17.83], [10.377, 3.74, 19.55], [3.502, 4.796, 23.236], [5.255, 2.132, 22.143], [8.748, 2.393, 20.034], [5.459, 4.827, 19.456], [7.007, 10.049, 23.248], [5.175, 2.365, 20.094], [1.755, 2.131, 22.136], [8.698, 6.275, 18.292], [1.759, 8.757, 23.614], [8.754, 3.508, 23.609], [0.001, 3.537, 21.652], [1.511, 6.402, 18.273], [5.184, 6.451, 18.274], [10.309, 9.047, 19.5], [3.353, 5.471, 18.227], [7.004, 3.54, 21.657], [7.006, 1.017, 21.859], [8.758, 8.758, 23.622], [2.017, 2.745, 13.561], [3.056, 4.552, 14.862], [7.004, 4.797, 23.241], [7.085, 3.43, 19.511], [3.656, 9.037, 19.437], [8.683, 4.946, 19.815], [8.761, 0.7, 23.669], [6.019, 3.505, 16.391], [3.844, 7.929, 17.859], [7.652, 4.354, 17.684], [5.218, 7.658, 20.034], [1.749, 2.393, 19.916], [3.514, 8.79, 21.662], [0.263, 3.881, 14.757], [8.757, 7.386, 22.15], [1.628, 4.482, 13.801], [6.284, 2.172, 17.889], [8.673, 5.712, 15.718], [9.766, 1.844, 15.511], [9.498, 8.338, 12.277], [8.073, 1.215, 13.971], [4.833, 2.394, 15.293], [8.613, 10.032, 19.261], [0.12, 1.188, 13.352], [3.215, 2.731, 14.927], [3.828, 7.402, 14.771], [8.04, 6.424, 14.193], [1.118, 7.864, 14.561], [0.042, 2.693, 17.825], [6.441, 7.228, 14.088], [6.998, 7.445, 18.046], [4.891, 1.303, 18.675], [3.536, 5.985, 15.805], [0.889, 10.353, 18.562]]}, "structure_after_r2SCAN": {"cell_angstrom": [10.5, 10.5, 29.0], "elements": "O O O O O Si O Si O O O O Si O Si O Si O Si O O O O Si O Si Si Si O Si O O O Si O Si Si O Si Si O O Si O O Si O Si O O O O O O O Si Si O O O O Si O O O O O O Si O O Si O Hf O O O O Hf Hf O O Hf O O Hf O O Hf O Hf O O O O O Hf O Hf O O O O O O O Hf O O O Hf Hf Hf O O Hf O Hf Hf O O O Hf Hf Hf O O O O O O Hf Hf Hf O O Hf O O O O O O Hf Al O O O Al Sr O O O Al O Al Sr O O O Al Al O", "tags": "0001011101010110011000000001011011100000001011011100110001011111101111011222212112112211212122221211222212212112211212122211112221121112111112121111111111111111111", "positions_angstrom": [[1.98, 3.914, 8.087], [7.871, 2.614, 8.205], [5.545, 5.747, 6.709], [4.758, 7.89, 10.29], [4.013, 0.08, 6.129], [0.206, 2.346, 14.424], [3.621, 5.493, 10.153], [0.712, 6.495, 11.123], [9.98, 6.447, 5.328], [8.778, 1.038, 10.115], [4.756, 4.007, 8.477], [6.283, 1.103, 10.778], [0.583, 4.335, 8.817], [7.09, 9.366, 9.9], [3.594, 10.316, 12.336], [0.914, 9.46, 9.067], [7.845, 2.907, 6.59], [0.965, 6.031, 12.687], [2.036, 10.528, 9.698], [8.814, 4.104, 6.069], [8.344, 1.584, 5.755], [6.611, 7.559, 8.386], [1.002, 4.284, 5.674], [5.262, 9.753, 6.745], [1.362, 9.98, 6.553], [8.335, 0.04, 6.277], [10.143, 5.045, 6.168], [0.793, 0.417, 12.247], [5.351, 8.254, 6.122], [4.611, 7.584, 13.641], [0.194, 9.443, 12.257], [2.798, 0.661, 8.381], [9.842, 7.314, 11.009], [7.586, 10.63, 10.735], [2.191, 10.626, 13.105], [9.176, 7.733, 5.966], [5.084, 4.227, 6.908], [10.095, 8.07, 7.263], [2.203, 3.553, 6.499], [0.196, 9.522, 7.618], [6.27, 3.27, 6.34], [4.989, 9.603, 8.332], [5.36, 2.086, 11.658], [9.394, 0.018, 7.532], [8.056, 9.959, 12.131], [4.74, 4.358, 10.016], [2.123, 1.965, 6.194], [3.639, 6.9, 10.935], [8.974, 7.804, 13.675], [6.143, 4.887, 10.634], [6.756, 10.362, 6.616], [8.835, 9.25, 5.348], [4.386, 9.1, 12.997], [4.528, 1.116, 12.632], [10.26, 2.956, 8.99], [2.582, 0.539, 6.782], [6.294, 7.138, 6.839], [3.238, 10.083, 10.747], [7.734, 7.048, 6.158], [4.125, 6.579, 12.441], [8.366, 3.57, 10.747], [7.239, 4.302, 11.699], [7.742, 5.338, 12.779], [2.087, 7.388, 10.828], [1.162, 0.956, 10.748], [10.331, 5.324, 7.77], [4.331, 2.997, 10.818], [0.741, 5.143, 10.203], [8.794, 2.562, 9.535], [6.445, 3.017, 12.456], [3.7, 4.014, 6.091], [5.805, 8.602, 9.3], [8.103, 7.866, 19.776], [1.123, 7.712, 21.89], [4.621, 1.029, 23.417], [-0.627, 1.342, 21.591], [4.62, 3.836, 23.355], [1.29, 6.685, 16.037], [8.124, 2.462, 21.884], [6.473, 9.174, 19.298], [1.397, 1.96, 15.61], [1.121, 1.029, 23.412], [2.85, 4.162, 19.279], [2.72, 0.549, 18.365], [4.624, 9.089, 23.363], [4.624, 7.713, 21.894], [4.942, 10.43, 18.963], [9.698, 7.897, 17.762], [2.874, 10.378, 22.989], [1.175, 8.189, 19.61], [-0.625, 10.38, 22.987], [7.177, 3.292, 15.137], [2.872, 1.343, 21.597], [8.123, 6.277, 23.414], [4.618, 6.275, 23.417], [6.377, 9.121, 21.412], [1.098, 1.748, 17.782], [-0.627, 6.595, 21.595], [8.842, 3.956, 16.074], [1.041, 5.259, 19.509], [1.121, 6.276, 23.41], [2.872, 6.596, 21.594], [1.119, 3.836, 23.35], [6.372, 6.597, 21.602], [2.977, 2.898, 17.736], [2.866, 3.866, 21.4], [-0.63, 5.125, 22.979], [4.732, 5.591, 16.275], [-0.628, 9.116, 21.409], [9.843, 5.367, 17.612], [9.787, 4.064, 19.312], [2.869, 5.126, 22.981], [4.622, 2.462, 21.888], [8.137, 2.707, 19.786], [4.807, 5.117, 19.244], [6.374, 10.379, 22.993], [4.526, 2.639, 19.838], [1.122, 2.461, 21.881], [8.13, 6.51, 17.895], [1.126, 9.087, 23.358], [8.121, 3.838, 23.353], [-0.632, 3.867, 21.396], [0.958, 6.708, 18.002], [4.599, 6.7, 18.052], [9.668, 9.301, 19.227], [2.759, 5.628, 17.784], [6.371, 3.87, 21.402], [6.373, 1.347, 21.603], [8.124, 9.088, 23.366], [1.612, 2.938, 13.397], [2.555, 4.655, 14.84], [6.371, 5.127, 22.986], [6.49, 3.714, 19.265], [3.033, 9.281, 19.235], [8.079, 5.267, 19.514], [8.128, 1.03, 23.414], [5.563, 3.709, 16.137], [3.101, 8.071, 17.698], [7.142, 4.52, 17.437], [4.616, 7.944, 19.78], [1.116, 2.687, 19.66], [2.882, 9.12, 21.407], [-0.212, 4.04, 14.533], [8.124, 7.715, 21.895], [1.212, 4.673, 13.689], [5.679, 2.435, 17.684], [8.215, 5.953, 15.652], [9.36, 1.975, 15.296], [9.208, 8.533, 12.13], [7.595, 1.156, 14.038], [4.389, 2.537, 15.083], [7.986, 10.301, 18.913], [-0.218, 1.33, 13.138], [2.756, 2.868, 14.816], [3.461, 7.435, 14.768], [7.746, 6.608, 14.065], [0.974, 8.224, 14.328], [-0.588, 2.937, 17.613], [6.132, 7.354, 14.042], [6.386, 7.676, 17.778], [4.256, 1.558, 18.426], [2.966, 6.058, 15.808], [0.206, 10.574, 18.174]]}, "run_times": ["melt and quench of 2 cells with the learned potential PET-MAD, 64 runs (163 atoms): 3,071 to 5,896 s each on 4 vCPUs (AMD EPYC, Intel Xeon).", "r²SCAN relaxation, 128 runs (163 atoms): 116 to 960 s each on 16 vCPUs (AMD EPYC, Intel Xeon).", "HSE06 single point, 4 runs (163 atoms): 497 to 855 s each on 16 vCPUs (AMD EPYC, Intel Xeon)."]}